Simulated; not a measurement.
{"formula": "NiFe3Sn2(PO4)6", "space_group": "R3", "property": "electric field gradients and quadrupole couplings", "method": {"name": "r²SCAN+U (U = 2.4 eV on Ni and 2.5 eV on Fe)", "program": "our DFT code", "known_error": "In our tests on 74 crystals, none a known magnet or with a U, 83 quadrupole couplings lay typically 10% from the measured ones, but small ones can be far off, and in four salts with nearly degenerate d orbitals Fe's Mössbauer splittings were mostly 1.6 to 3 times too large."}, "notes": ["The gradients are for atoms at rest. Vzz is the tensor's principal value of largest size. A coupling is the size of eQVzz/h, for the isotope's tabulated quadrupole moment Q (Stone, IAEA, INDC(NDS)-0833, 2021). A site's number counts its element's sites in the structure's order.", "Spin–orbit coupling is left out, which can move the gradients at and beside Sn. In our tests it moved some heavy elements' by next to nothing, and Bi's in Bi₂Se₃ by over half.", "The gradient at Ni is less sure than the known error says. In our repeats of gradients over 0.3 × 10²¹ V/m² that passed our other checks, our DFT code's and VASP's sizes differed by over a quarter at 17 of 48 sites of Ni and 12 of 44 of Ir, against 4% of all others.", "The gradients are those of the magnetic state, whose order, uneven filling of the orbitals or slight distortion can give a site a gradient or an asymmetry that the structure's symmetry forbids. Where it makes a site's atoms differ, the largest is given. An NQR line leaves out the hyperfine field of that order, which would split it.", "The remaining notes are on the crystal's structure and ground state.", "In our tests on oxides, the gap in r²SCAN with a U missed measured ones by 0.5 eV on average, and was about as often too wide as too narrow.", "r²SCAN+U can choose the wrong magnetic order, or give one to a crystal that really has none."], "caution": "Some of these results are doubtful; see the notes after them.", "values": {"sites": {"Ni": {"Vzz_1e21_V_per_m2": 0.65, "asymmetry": 0.0, "isotope": "61Ni", "quadrupole_coupling_size_MHz": 2.56, "highest_NQR_line_MHz": 1.28}, "Fe1": {"Vzz_1e21_V_per_m2": 3.87, "asymmetry": 0.0}, "Fe2": {"Vzz_1e21_V_per_m2": 2.58, "asymmetry": 0.0}, "Fe3": {"Vzz_1e21_V_per_m2": -14.9, "asymmetry": 0.0}, "Sn1": {"Vzz_1e21_V_per_m2": -8.06, "asymmetry": 0.0}, "Sn2": {"Vzz_1e21_V_per_m2": -4.47, "asymmetry": 0.0}, "P1": {"Vzz_1e21_V_per_m2": -3.65, "asymmetry": 0.83}, "P2": {"Vzz_1e21_V_per_m2": -3.9, "asymmetry": 0.77}, "O1": {"Vzz_1e21_V_per_m2": 10.2, "asymmetry": 0.12, "Vzz_axis": "at 13° to its shortest bond (to P)", "isotope": "17O", "quadrupole_coupling_size_MHz": 6.32, "highest_NQR_line_MHz": 1.89}, "O2": {"Vzz_1e21_V_per_m2": 9.34, "asymmetry": 0.18, "Vzz_axis": "at 13° to its shortest bond (to P)", "isotope": "17O", "quadrupole_coupling_size_MHz": 5.78, "highest_NQR_line_MHz": 1.72}, "O3": {"Vzz_1e21_V_per_m2": 11.2, "asymmetry": 0.87, "Vzz_axis": "at 20° to its shortest bond (to P)", "isotope": "17O", "quadrupole_coupling_size_MHz": 6.94, "highest_NQR_line_MHz": 1.88}, "O4": {"Vzz_1e21_V_per_m2": 12.5, "asymmetry": 0.5, "Vzz_axis": "at 17° to its shortest bond (to P)", "isotope": "17O", "quadrupole_coupling_size_MHz": 7.73, "highest_NQR_line_MHz": 2.22}, "O5": {"Vzz_1e21_V_per_m2": 9.98, "asymmetry": 0.22, "Vzz_axis": "at 14° to its shortest bond (to P)", "isotope": "17O", "quadrupole_coupling_size_MHz": 6.18, "highest_NQR_line_MHz": 1.83}, "O6": {"Vzz_1e21_V_per_m2": 10.4, "asymmetry": 0.11, "Vzz_axis": "at 12° to its shortest bond (to P)", "isotope": "17O", "quadrupole_coupling_size_MHz": 6.42, "highest_NQR_line_MHz": 1.92}, "O7": {"Vzz_1e21_V_per_m2": 11.2, "asymmetry": 0.9, "Vzz_axis": "at 20° to its shortest bond (to P)", "isotope": "17O", "quadrupole_coupling_size_MHz": 6.96, "highest_NQR_line_MHz": 1.87}, "O8": {"Vzz_1e21_V_per_m2": 11.9, "asymmetry": 0.64, "Vzz_axis": "at 16° to its shortest bond (to P)", "isotope": "17O", "quadrupole_coupling_size_MHz": 7.39, "highest_NQR_line_MHz": 2.08}}}, "structure": {"cell": {"a": 8.666, "c": 20.202}, "sites": [["Ni", "3a", 0, 0, -0.0004], ["Fe", "3a", 0, 0, 0.2016], ["Fe", "3a", 0, 0, 0.5067], ["Fe", "3a", 0, 0, 0.7009], ["Sn", "3a", 0, 0, 0.3541], ["Sn", "3a", 0, 0, 0.8517], ["P", "9b", 0.0002, 0.3029, 0.605], ["P", "9b", 0.0346, 0.6643, 0.7687], ["O", "9b", 0.0189, 0.8111, 0.1636], ["O", "9b", 0.0075, 0.2204, 0.6688], ["O", "9b", 0.0005, 0.1688, 0.2793], ["O", "9b", 0.0087, 0.828, 0.7824], ["O", "9b", 0.1262, 0.669, 0.7059], ["O", "9b", 0.1413, 0.4594, 0.2115], ["O", "9b", 0.1662, 0.6706, 0.0948], ["O", "9b", 0.1628, 0.4921, 0.5904]], "relaxed_in": "r²SCAN+U (U = 2.4 eV on Ni and 2.5 eV on Fe)", "starting_structure": "a calculated one from the Materials Project"}, "ground_state": {"method": "r²SCAN+U", "program": "our DFT code", "energy_above_hull_meV_per_atom": 86, "magnetic_order": "ferrimagnetic"}, "notes_on_the_results": {"notes": ["By Löwdin's projections, O4's p orbital along the axis of Vzz holds 1.51 electrons, and the two across it 1.82 each on average; O7's p orbital along the axis of Vzz holds 1.52 electrons, and the two across it 1.80 each on average; O8's p orbital along the axis of Vzz holds 1.52 electrons, and the two across it 1.81 each on average. These counts move charge from anions to cations, so they compare only between sites with like neighbours, and to about 0.03 electron. In our tests such counts followed large changes of a gradient, but not always those of about 10%.", "Where the asymmetry is near 1, Vzz's sign and axis say little.", "The remaining notes are on the crystal's structure and ground state.", "The electrons with a U may settle in several states, and this is the lowest that a search found in this cell."]}, "run_times": {"this_property": ["Our DFT code, r²SCAN+U single point with electric field gradients (36 atoms, 128 k-points, spin-polarised): 51 s on 16 vCPUs (AMD EPYC).", "Our DFT code, r²SCAN+U single point (36 atoms, 128 k-points, spin-polarised): 59 s on 16 vCPUs (AMD EPYC).", "Together these used 29 vCPU-minutes."]}}